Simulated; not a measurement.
{"formula": "Ba3GdTiS6", "space_group": "R-3c", "property": "relaxed structure and formation energy", "method": {"name": "r²SCAN+rVV10", "program": "dft"}, "notes": ["A learned potential took the relaxation's first steps, and DFT finished it. No distortion of lower symmetry was looked for, except any that an order of spins or orbitals brings, so the crystal may be unstable against one.", "The hull is built from a list of measured and predicted phases of these elements, in the same method. Most of those were relaxed by a learned potential and then loosely by DFT, which in a few left the potential's cell as it was.", "In our tests the cohesive energies of 22 transition metals missed by 0.4 eV per atom on average, and a compound carries its elements' errors in proportion.", "Our list of phases has no other structure of this formula, so none was compared.", "Without a U, the gap in r²SCAN+rVV10 of a compound with moments on an open d shell can be several times too narrow.", "r²SCAN+rVV10 can choose the wrong magnetic order, or give one to a crystal that really has none."], "caution": "Some of these results are doubtful; see the notes after them.", "values": {"formation_energy_eV_per_atom": -2.325, "energy_above_hull_meV_per_atom": 0, "cohesive_energy_eV_per_atom": 5.45, "band_gap_eV": 0.61, "gap_is_direct": false, "least_direct_gap_eV": 0.69, "density_g_per_cm3": 4.73, "volume_Å3_per_atom": 25.83, "magnetic_order": "antiferromagnetic", "kind_of_order_is_decided_in_this_method": false, "net_moment_μB_per_formula_unit": 0.0, "dimensions_of_bonding": 3, "is_polar": false, "nearest_neighbours_Å": {"Ti–S": 2.52, "Gd–S": 2.76, "Ba–S": 3.15}, "neighbours": {"Ba": "8 S at 3.15 to 3.34 Å", "Gd": "6 S at 2.76 Å [distorted GdS₆ trigonal prism]", "Ti": "6 S at 2.52 Å [TiS₆ octahedron]", "S": "1 Ti at 2.52 Å, 1 Gd at 2.76 Å and 4 Ba at 3.15 to 3.34 Å"}, "shortest_distances_of_other_pairs_Å": {"Gd–Ti": 3.39, "Ba–Ti": 3.96}, "lowest_mixture_of_other_formulas": [{"formula": "Ba3TiS5", "space_group": "I4/mcm", "share_of_atoms": 0.409, "formation_energy_eV_per_atom": -2.221, "structure_is_from": "the Materials Project"}, {"formula": "BaGd2S4", "space_group": "Pnma", "share_of_atoms": 0.318, "formation_energy_eV_per_atom": -2.462, "structure_is_from": "the Materials Project"}, {"formula": "BaS", "space_group": "Fm-3m", "share_of_atoms": 0.182, "formation_energy_eV_per_atom": -2.448, "structure_is_from": "the Materials Project"}, {"formula": "TiS", "space_group": "P-6m2", "share_of_atoms": 0.091, "formation_energy_eV_per_atom": -1.698, "structure_is_from": "the Materials Project"}], "energy_above_that_mixture_meV_per_atom": -34}, "structure": {"cell": {"a": 12.049, "c": 13.559}, "sites": [["Ba", "18e", 0.3747, 0, 0.25], ["Gd", "6a", 0, 0, 0.25], ["Ti", "6b", 0, 0, 0], ["S", "36f", 0.0248, 0.1787, 0.3889]], "relaxed_in": "r²SCAN+rVV10", "before_relaxation": {"source": "a guess, made by putting other elements into another crystal's structure, and relaxing or resizing it with learned potentials", "space_group": "R-3c", "cell": {"a": 12.117, "c": 13.709}, "sites": [["Ba", "18e", 0.3751, 0, 0.25], ["Gd", "6a", 0, 0, 0.25], ["Ti", "6b", 0, 0, 0], ["S", "36f", 0.023, 0.1774, 0.3887]]}}, "notes_on_the_results": {"notes": ["Through its 8 S, Ba shares faces with 4 Ba and 2 Ti, edges with 4 Ba and 3 Gd, and corners with 4 Ba, 2 Gd and 2 Ti. Through its 6 S, Gd shares faces with 2 Ti, edges with 9 Ba, and corners with 6 Ba. Through its 6 S, Ti shares faces with 6 Ba and 2 Gd, and corners with 6 Ba.", "The formation energy is relative to bcc Ba, ferromagnetic hcp Gd, ω-Ti (lower in r²SCAN+rVV10 than its usual form) and orthorhombic S₈.", "The relaxed crystal is itself among the listed phases, one built by analogy with a form of Ba₃GdInS₆.", "The magnetic order is undecided, since the lowest states are too close to rank with confidence.", "The band gap is indirect, from the zone-boundary point k = (0, 1, 0.5) to Γ. The least direct gap lies at a point near k = (0.04, 0.04, 0.27). Here k is in the reciprocal axes of the conventional cell."], "on_the_method": {"known_error": "On compounds with a large volume per atom in our tests, it missed measured formation enthalpies by 0.06 eV per atom and volumes by 1.7% on average. Its competing phases and elements may have used any of our builds. Put on one zero, their energies agreed within 0.13 meV per atom in nine of ten, but about one magnetic run in fifty ended in another state."}}, "run_times": {"relaxation_and_ground_state": ["The learned potential PET-OMat, first guess at the structure, which DFT may not use (22 atoms): 8 s on 4 vCPUs (Intel Xeon).", "r²SCAN+rVV10 single point, 15 runs (spin-polarised): from 8 s (22 atoms, 54 k-points, light settings) to 65 s (44 atoms, 40 k-points, light settings) on 16 vCPUs, summing to 6.8 min.", "r²SCAN+rVV10 relaxation, 3 runs (22 atoms, 108 k-points, spin-polarised, 4 steps): 32 to 63 s each on 16 vCPUs (Intel Xeon), summing to 2.4 min.", "r²SCAN+rVV10 single point with band energies, 4 runs (22 atoms, 108 k-points, spin-polarised): from 36 s (bands at 7 k-points) to 79 s (bands at 47 k-points) on 16 vCPUs (Intel Xeon), summing to 4.0 min.", "Together these used 3.5 vCPU-hours."]}}